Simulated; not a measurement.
{"material": "amorphous SiO₂/largely crystalline HfO₂ with an oxide layer of La, at 10.9×10¹⁴ cations/cm²", "family": "thinner and thicker dipole layers between amorphous silica and largely crystalline hafnia", "design": {"dopant": "La", "codopant": null, "share": 50, "cations": 12}, "added_cations_1e14_per_cm2": {"La": 10.88}, "method": "Learned potentials made this structure. NEP89 quenched the two films, and PET-MAD relaxed them, and then, with every mass set to 25 u, melted the middle of the stack at 5000 K, held it at 3200 K for 4.5 ps, cooled it to 1400 K in 9 ps and then to 100 K, and relaxed it. r²SCAN at 500 eV (PAW, Γ point, dipole correction) then relaxed it for up to 12 steps, towards 0.12 eV/Å. Atoms tagged 0 stayed where the potentials put them, and those tagged 2 moved as one body. The undoped stacks' and crystalline oxides' values were calculated beforehand in the DFT code, with the same PAW files. A threshold shift is the vacuum step of a blank, which is the same stack with a layer of HfO₂, less this stack's. The blank's layer has as many cations as this one. What HSE06 adds to the blank is taken from a blank with eight. No cell was tested for whether bonds still join the silica to the hafnia.", "check_against_measurements": "At this dose the method failed its check. With La, Al and Y, mean shifts from the blank were 0.37 V off, where predicting no shift gives 0.29, though the three came out in the measured order. From the stack with no layer, which wasn't the check's zero, they were 0.20 V off. The measured values were interpolated or scaled from other doses, and the other elements and quantities are unchecked at this one. Measured with La alone, in other stacks: −55 mV for each 10¹⁴/cm² (Suarez-Segovia et al., IEEE Electron Device Letters), and −0.35 V from a cap of unknown dose (Sato et al., VLSI Symposium 2008).", "limits": "There is no silicon channel, gate metal or fixed charge, and the layer was put at the interface by hand. The potentials have no explicit long-range electrostatics. PET-MAD's energies favour large dipoles more than r²SCAN's do, so it probably exaggerates differences between layers. The slab's free faces can set its gap. The melt's height is fixed by an assumed volume for each oxide, which the added thickness mostly repeats.", "note": "This is one small glass. Its step scatters from glass to glass by 0.6 to 1.2 V, depending on the layer, so only the mean of many is a prediction. A state's shares are as the DFT code divides it among the atoms, and another division would give other shares.", "zero_of_the_shifts": "The blank only adds HfO₂ to HfO₂, which should shift nothing, yet its vacuum step lies 0.41 ± 0.05 V from that of the stack with no layer, for an unknown cause. So the zero of these shifts is unsure by about that much, and those from the blank were mostly more negative than the measured ones.", "threshold_shift_of_all_cells_V": {"mean": -0.911, "standard_error": 0.063, "cells": 128, "mean_from_the_stack_with_no_layer": -0.501}, "r2SCAN": {"vacuum_step_hafnia_less_silica_eV": -0.818, "slab_gap_eV": 4.197, "highest_filled_state_shares": {"O": 0.94, "Si": 0.0, "Hf": 0.03, "La": 0.03}, "lowest_empty_state_shares": {"O": 0.37, "Si": 0.0, "Hf": 0.55, "La": 0.08}, "threshold_shift_V": 0.257, "largest_force_left_eV_per_angstrom": 0.081, "dopants": {"La": {"effective_coordination_number": 6.08, "oxygen_bond_angstrom": 2.453, "share_of_its_oxygens_on_Si": 0.41, "share_of_its_oxygens_on_Hf": 0.61}}, "Si_O_Si_bridges": 40, "oxygens_on_one_Si": 16, "O_O_bonds": 0}, "structure_from_the_learned_potentials": {"cell_angstrom": [10.5, 10.5, 31.0], "elements": "O O Si Si Si O O O Si O O Si O O Si O Si O Si Si O O O O O Si O Si O O O O Si O Si Si O O Si O O O O Si O O O O O O Si O O Si O O O O O O Si O Si O Si Si O O O Si Si O O O O O O O Hf O O Hf O Hf O Hf Hf O Hf O Hf Hf O O Hf O O O Hf O O O O O O Hf O O Hf O O Hf O O Hf O Hf O Hf O Hf Hf Hf O Hf O Hf O O O Hf O O O O O O O O O Hf O O Hf La O La O O La O O O O O La O La La O La O O O La O O La O La O La La O", "tags": "111000111001100110111010000111100000001000100111101011110011111010111000221111211121221112211211222122211221112111112111122122111212121122111112111111111111111111111111111111", "positions_angstrom": [[3.628, 10.308, 9.992], [0.303, 0.306, 12.595], [10.462, 4.21, 12.574], [5.177, 0.056, 6.777], [10.236, 8.836, 7.163], [8.065, 0.122, 8.476], [4.051, 3.162, 12.492], [2.593, 6.664, 12.145], [5.863, 10.329, 12.772], [1.141, 4.42, 7.556], [4.697, 5.555, 5.596], [4.823, 4.786, 16.997], [8.984, 4.632, 13.105], [2.021, 5.082, 5.192], [1.091, 3.98, 5.99], [1.39, 6.408, 9.505], [3.881, 1.942, 13.597], [6.965, 6.523, 6.74], [9.128, 10.092, 9.527], [4.617, 3.936, 9.135], [9.765, 0.83, 10.288], [5.476, 10.496, 8.34], [7.95, 6.894, 9.126], [4.266, 1.364, 6.378], [8.49, 2.088, 6.747], [3.159, 6.142, 5.722], [2.283, 10.496, 5.406], [5.247, 9.964, 9.85], [5.475, 3.291, 16.941], [1.798, 1.501, 10.511], [0.631, 8.1, 11.449], [9.384, 10.019, 6.367], [2.674, 8.983, 5.92], [4.204, 9.258, 6.497], [2.622, 1.268, 6.39], [8.585, 3.684, 6.403], [8.774, 4.814, 7.584], [2.877, 6.382, 7.309], [2.938, 1.201, 9.398], [6.706, 0.15, 6.17], [2.934, 7.616, 5.038], [1.292, 8.655, 6.751], [2.63, 0.985, 13.369], [8.154, 0.487, 6.898], [1.854, 2.555, 5.811], [8.315, 9.109, 10.518], [3.194, 4.673, 9.215], [5.278, 1.118, 13.608], [5.473, 4.161, 10.482], [9.471, 7.399, 6.97], [5.389, 4.068, 12.092], [7.084, 4.106, 5.812], [7.25, 9.858, 13.435], [0.392, 1.325, 11.334], [5.823, 8.43, 9.877], [7.369, 4.392, 15.048], [10.009, 3.853, 5.557], [5.543, 4.683, 7.96], [0.382, 5.418, 11.63], [7.331, 7.235, 11.815], [7.28, 7.793, 10.323], [5.101, 5.442, 12.863], [1.306, 6.666, 11.136], [2.164, 1.002, 7.95], [7.882, 3.579, 13.738], [2.068, 5.464, 8.372], [6.74, 3.342, 12.617], [4.107, 2.349, 9.162], [5.922, 0.202, 11.148], [8.352, 6.4, 7.602], [6.032, 5.204, 6.486], [10.206, 9.215, 8.743], [9.374, 3.267, 24.317], [1.868, 10.128, 23.699], [10.388, 8.528, 21.546], [4.863, 3.288, 21.103], [0.014, 8.792, 17.303], [1.862, 1.702, 22.214], [3.31, 8.528, 24.147], [4.845, 7.012, 20.395], [7.643, 3.955, 22.014], [1.094, 6.868, 21.882], [9.952, 8.611, 25.962], [5.834, 3.649, 22.914], [1.898, 1.533, 25.624], [3.079, 1.491, 23.961], [1.515, 7.949, 16.279], [5.058, 5.64, 22.957], [3.701, 2.029, 16.896], [4.128, 3.31, 24.113], [8.685, 1.348, 24.113], [0.598, 0.004, 21.945], [2.119, 3.315, 20.201], [6.809, 4.684, 24.858], [5.952, 10.414, 22.999], [2.377, 5.065, 22.085], [9.765, 6.961, 24.076], [7.211, 7.674, 25.888], [5.936, 6.548, 24.937], [8.305, 7.582, 14.582], [9.879, 10.102, 23.822], [1.503, 3.483, 23.824], [1.979, 8.579, 25.777], [6.774, 1.912, 23.486], [5.337, 0.609, 16.883], [0.625, 6.854, 25.537], [1.722, 6.743, 23.838], [7.486, 0.568, 21.18], [6.126, 7.461, 21.9], [7.488, 7.418, 20.318], [1.891, 4.958, 25.846], [6.578, 7.451, 18.411], [5.245, 9.342, 21.298], [7.707, 9.448, 18.74], [8.531, 9.252, 20.627], [2.046, 6.895, 20.085], [8.718, 5.171, 24.078], [8.182, 6.963, 17.396], [0.832, 3.607, 21.827], [10.072, 3.386, 20.198], [3.414, 8.519, 20.131], [3.022, 5.104, 24.138], [0.51, 3.316, 25.518], [2.792, 0.247, 16.32], [8.381, 8.471, 24.484], [9.894, 1.351, 25.805], [4.279, 9.329, 16.771], [10.261, 5.272, 22.267], [7.618, 8.927, 22.419], [7.378, 10.264, 24.481], [3.32, 1.775, 20.758], [9.915, 5.142, 25.858], [9.652, 0.786, 16.485], [5.395, 8.319, 23.7], [7.416, 6.708, 23.441], [2.281, 10.312, 20.514], [3.94, 6.694, 25.199], [4.306, 10.452, 24.385], [3.33, 8.161, 15.292], [9.796, 1.714, 22.341], [8.423, 2.49, 20.834], [2.844, 8.162, 22.182], [7.566, 2.304, 19.066], [0.686, 10.201, 25.411], [2.394, 9.132, 12.969], [0.885, 4.017, 13.901], [8.427, 9.227, 16.362], [9.527, 3.893, 16.974], [2.633, 8.673, 17.998], [3.0, 5.209, 14.071], [5.543, 5.708, 18.14], [6.056, 8.315, 16.43], [10.446, 2.807, 11.797], [3.782, 1.43, 18.882], [1.134, 6.031, 16.313], [9.26, 5.769, 15.653], [4.658, 5.59, 15.623], [6.044, 7.283, 14.016], [0.89, 4.225, 18.142], [3.541, 2.794, 14.956], [0.947, 0.189, 18.2], [0.66, 8.558, 14.545], [10.01, 0.178, 20.204], [4.809, 9.093, 12.95], [6.024, 0.539, 19.282], [4.972, 8.938, 18.702], [4.443, 1.165, 22.281], [9.256, 8.724, 12.78], [1.582, 2.321, 17.135], [7.767, 2.51, 16.668], [8.672, 2.287, 14.299], [3.844, 5.056, 20.051], [0.542, 1.683, 14.838], [3.366, 4.317, 17.664]]}, "structure_after_r2SCAN": {"cell_angstrom": [10.5, 10.5, 31.0], "elements": "O O Si Si Si O O O Si O O Si O O Si O Si O Si Si O O O O O Si O Si O O O O Si O Si Si O O Si O O O O Si O O O O O O Si O O Si O O O O O O Si O Si O Si Si O O O Si Si O O O O O O O Hf O O Hf O Hf O Hf Hf O Hf O Hf Hf O O Hf O O O Hf O O O O O O Hf O O Hf O O Hf O O Hf O Hf O Hf O Hf Hf Hf O Hf O Hf O O O Hf O O O O O O O O O Hf O O Hf La O La O O La O O O O O La O La La O La O O O La O O La O La O La La O", "tags": "111000111001100110111010000111100000001000100111101011110011111010111000221111211121221112211211222122211221112111112111122122111212121122111112111111111111111111111111111111", "positions_angstrom": [[3.643, 10.304, 9.997], [0.321, 0.303, 12.583], [10.483, 4.232, 12.471], [5.177, 0.056, 6.777], [10.236, 8.836, 7.163], [8.065, 0.122, 8.476], [4.079, 3.121, 12.346], [2.647, 6.686, 12.057], [5.927, 10.34, 12.746], [1.141, 4.42, 7.556], [4.697, 5.555, 5.596], [4.93, 4.671, 16.83], [8.978, 4.649, 12.914], [2.021, 5.082, 5.192], [1.091, 3.98, 5.99], [1.399, 6.456, 9.45], [3.899, 1.93, 13.464], [6.965, 6.523, 6.74], [9.123, 10.085, 9.521], [4.611, 3.928, 9.112], [9.754, 0.81, 10.302], [5.476, 10.496, 8.34], [7.944, 6.886, 9.111], [4.266, 1.364, 6.378], [8.49, 2.088, 6.747], [3.159, 6.142, 5.722], [2.283, 10.496, 5.406], [5.263, 9.966, 9.851], [5.566, 3.175, 16.682], [1.795, 1.476, 10.479], [0.68, 8.13, 11.384], [9.384, 10.019, 6.367], [2.674, 8.983, 5.92], [4.204, 9.258, 6.497], [2.622, 1.268, 6.39], [8.585, 3.684, 6.403], [8.774, 4.814, 7.584], [2.877, 6.382, 7.309], [2.948, 1.191, 9.391], [6.706, 0.15, 6.17], [2.934, 7.616, 5.038], [1.292, 8.655, 6.751], [2.667, 0.97, 13.194], [8.154, 0.487, 6.898], [1.854, 2.555, 5.811], [8.298, 9.096, 10.488], [3.186, 4.664, 9.216], [5.303, 1.123, 13.568], [5.523, 4.165, 10.409], [9.471, 7.399, 6.97], [5.418, 4.035, 12.005], [7.084, 4.106, 5.812], [7.322, 9.904, 13.412], [0.41, 1.306, 11.315], [5.811, 8.422, 9.865], [7.434, 4.399, 14.92], [10.009, 3.853, 5.557], [5.543, 4.683, 7.96], [0.439, 5.429, 11.535], [7.346, 7.202, 11.772], [7.268, 7.783, 10.297], [5.122, 5.399, 12.776], [1.349, 6.698, 11.075], [2.164, 1.002, 7.95], [7.919, 3.585, 13.602], [2.068, 5.464, 8.372], [6.759, 3.294, 12.521], [4.106, 2.342, 9.146], [5.967, 0.219, 11.12], [8.352, 6.4, 7.602], [6.032, 5.204, 6.486], [10.206, 9.215, 8.743], [9.496, 3.104, 24.097], [1.991, 9.964, 23.478], [10.522, 8.37, 21.322], [5.024, 3.103, 20.894], [0.098, 8.702, 17.175], [1.987, 1.55, 22.007], [3.433, 8.365, 23.927], [4.968, 6.892, 20.164], [7.788, 3.804, 21.832], [1.23, 6.709, 21.657], [10.075, 8.448, 25.742], [5.967, 3.482, 22.714], [2.021, 1.37, 25.403], [3.202, 1.328, 23.74], [1.6, 7.872, 16.147], [5.186, 5.475, 22.715], [3.812, 1.924, 16.714], [4.25, 3.146, 23.893], [8.808, 1.185, 23.892], [0.726, -0.153, 21.731], [2.246, 3.165, 20.005], [6.932, 4.52, 24.638], [6.072, 10.259, 22.791], [2.502, 4.912, 21.872], [9.887, 6.798, 23.856], [7.334, 7.511, 25.668], [6.058, 6.384, 24.716], [8.39, 7.539, 14.457], [10.002, 9.939, 23.602], [1.626, 3.32, 23.604], [2.102, 8.416, 25.557], [6.893, 1.752, 23.284], [5.467, 0.497, 16.72], [0.748, 6.691, 25.317], [1.845, 6.58, 23.618], [7.62, 0.425, 20.986], [6.243, 7.314, 21.68], [7.609, 7.27, 20.118], [2.014, 4.795, 25.626], [6.686, 7.316, 18.224], [5.381, 9.199, 21.086], [7.796, 9.313, 18.563], [8.649, 9.103, 20.427], [2.167, 6.724, 19.848], [8.841, 5.008, 23.858], [8.291, 6.849, 17.225], [0.947, 3.442, 21.615], [10.185, 3.248, 19.988], [3.514, 8.374, 19.899], [3.145, 4.941, 23.918], [0.633, 3.153, 25.298], [2.91, 0.162, 16.101], [8.504, 8.308, 24.263], [10.017, 1.188, 25.585], [4.385, 9.235, 16.588], [10.396, 5.123, 22.054], [7.743, 8.764, 22.208], [7.501, 10.101, 24.261], [3.434, 1.628, 20.555], [10.038, 4.978, 25.638], [9.732, 0.727, 16.321], [5.518, 8.156, 23.48], [7.537, 6.554, 23.226], [2.39, 10.164, 20.32], [4.063, 6.531, 24.978], [4.429, 10.289, 24.165], [3.399, 8.057, 15.127], [9.939, 1.578, 22.134], [8.548, 2.342, 20.625], [2.968, 7.997, 21.961], [7.645, 2.203, 18.883], [0.809, 10.038, 25.191], [2.469, 9.112, 12.908], [0.856, 4.107, 13.837], [8.515, 9.17, 16.214], [9.721, 3.788, 16.706], [2.725, 8.617, 17.821], [3.028, 5.22, 13.983], [5.703, 5.538, 17.976], [6.146, 8.202, 16.268], [10.509, 2.808, 11.744], [3.866, 1.278, 18.68], [1.277, 5.95, 16.176], [9.393, 5.721, 15.456], [4.712, 5.536, 15.508], [6.114, 7.22, 13.926], [1.02, 4.159, 17.977], [3.5, 2.773, 14.814], [1.06, 0.112, 18.03], [0.701, 8.432, 14.434], [10.117, 0.049, 20.013], [4.889, 9.093, 12.905], [6.125, 0.412, 19.1], [5.067, 8.81, 18.505], [4.561, 1.006, 22.073], [9.305, 8.743, 12.703], [1.696, 2.223, 16.994], [7.882, 2.468, 16.499], [8.743, 2.309, 14.139], [4.008, 4.905, 19.898], [0.628, 1.754, 14.746], [3.5, 4.19, 17.534]]}, "run_times": ["melt and quench of 2 cells with the learned potential PET-MAD, 64 runs (174 atoms): 2,395 to 6,739 s each on 4 vCPUs (AMD EPYC, Intel Xeon).", "r²SCAN relaxation, 128 runs (174 atoms): 139 to 1,175 s each on 16 vCPUs (AMD EPYC, Intel Xeon).", "HSE06 single point, 4 runs (174 atoms): 492 to 1,382 s each on 16 vCPUs (AMD EPYC, Intel Xeon)."]}